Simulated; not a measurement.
{"fragment": "CNH", "formula": "CHN", "face": "Ru(0001)", "about": "Part of a network of reactions for the thermal atomic layer deposition of Ru on itself. The slab was cut from the crystal at rev-vdW-DF2's lattice (a = 2.711, c = 4.276 Å), and is 6.4 Å thick, with its lowest 50% of atoms held. In rev-vdW-DF2's tests of this slab with Cl, CO and an adatom, a finer k-mesh than the energies' moved an energy of adsorption by up to 0.01 eV (0.5%), a wider cell (where the site was the same) by 0.01 eV (0.6%), and more held layers by 0.07 eV (3.3%), where the percentages are of those energies' mean size.", "method": "Plane-wave PAW DFT. rev-vdW-DF2 made the structures and vibrations, from starts that learned potentials proposed, and r²SCAN+rVV10, optB88-vdW and RPBE are single points on those structures. optB88-vdW is close kin to rev-vdW-DF2, so their agreement shows little, and RPBE has no dispersion, so it binds large fragments too weakly. A star marks what is adsorbed. Each fragment is alone in its cell on a clean face, where a film that grows is crowded and rough. Energies are electronic, with no zero-point energy unless they say so. The slab is Ru64, with its lowest 32 atoms held, in a cell of 1.02 nm² by 22.5 Å, with a dipole correction. Its k-mesh is 2×2 shifted for structures and 3×3 shifted for energies, which are extrapolated from a Gaussian smearing of 0.2 eV. Each energy had a search for lower electronic states. rev-vdW-DF2's also tested for a magnet, and the other methods have spin only where it found one. Free molecules and solids were relaxed in rev-vdW-DF2 too, in cells and meshes of their own, and each method has one cutoff for them and the slab. Atoms count as bonded within 1.22 times the sum of their covalent radii plus 0.1 Å, and hollows of different stacking aren't told apart. Wavenumbers are with the slab held still, so by the reduced mass the stretch of a bond to one of its atoms is too low, by up to about half where that atom is much the lighter.", "search": "The learned potential PET-MAD relaxed 40 starts, which were made by docking it at random sites. It then tried 16 changes to the lowest. Another learned potential relaxed 48 more starts. DFT relaxed 3 of the proposed structures.", "known_errors": ["Against 9 binding energies of H, O and small molecules on Ru, Rh and Ir, derived from measurements, the mean absolute error was 0.33 eV (29% of the mean size) in rev-vdW-DF2, 0.49 (43%) in r²SCAN+rVV10, 0.33 (29%) in optB88-vdW and 0.29 (25%) in RPBE. In rev-vdW-DF2, all of them were too strong. RPBE's error is mostly that of NH₃ and two alkanes, which it binds too weakly or not at all. In rev-vdW-DF2, 7 differences between them of over 0.2 eV (0.61 on average) were 25% off, and 100% had the right sign. So rev-vdW-DF2 missed our pass mark (0.2 eV and 25%, with differences under 50% off and 85% right in sign). Trends between faces are barely tested. No measured case had a halogen, a precursor or a large ligand, or was on Mo or a compound.", "A random 75 early fragments were searched again, about three times as hard and from another seed. In rev-vdW-DF2 that found a state over 0.1 eV lower (3% of a mean formation energy) in 6 of them, by at most 0.8 eV. The larger ones among them had had about 50 to 65 starts on PET-MAD, where later ones have 112."], "formation_energy_eV": {"reaction": "CH4(g) + NH3(g) → CNH* + 3 H2(g)", "rev-vdW-DF2": 1.27, "r²SCAN+rVV10": 1.4, "optB88-vdW": 1.3, "RPBE": 1.98, "range": "0.71 eV, 48% of their mean size (0.13 eV without RPBE)", "signs": "agree"}, "in_rev-vdW-DF2": {"bonded": "C to 3 Ru; N to 1 Ru", "bonds_to_the_slab_Å": {"C1–Ru(s)": [2.02, 2.02, 2.12], "N2–Ru(s)": [2.2]}, "own_bonds_Å": {"C1–N2": 1.31, "N2–H3": 1.03}, "bader_charge_e": -0.57, "bader_charges_e": {"C1": 0.14, "N2": -1.1, "H3": 0.39}, "work_function_eV": {"clean": 5.3, "with_it": 5.13}, "d_band_centre_of_the_bonded_atoms_when_clean_eV": -1.46, "largest_move_of_a_slab_atom_Å": 0.11, "wavenumbers_cm-1": "160 226 335 401 463 581 947 1349 3328", "poses_and_their_eV_above_it_on_the_structures_mesh": [["C to 3 Ru; N to 1 Ru", 0.0], ["C to 3 Ru; N to 2 Ru", 0.13], ["C to 3 Ru; N to 1 Ru", 0.26]], "structure_Å": "C1 0.00 0.00 1.30; N2 0.05 1.01 2.13; H3 -0.76 1.19 2.74; Ru(s) -1.42 -0.75 0.08; Ru(s) 1.42 -0.74 0.07; Ru(s) 0.00 1.70 0.04"}, "run_times": ["a search for a fragment's poses with the learned potential PET-MAD (67 atoms): 101 s on 16 vCPUs (AMD EPYC).", "relaxations with a learned potential, and not DFT (67 atoms): 9 s on one shared H100.", "rev-vdW-DF2 relaxation of a slab, 4 runs (64 to 67 atoms): 29 to 92 s each on 16 vCPUs (AMD EPYC).", "rev-vdW-DF2 single point on a slab, with a search for lower electronic states, 3 runs (64 to 67 atoms): 16 to 310 s each on 16 vCPUs (AMD EPYC).", "r²SCAN+rVV10 single point on a slab, with a search for lower electronic states, 2 runs (64 to 67 atoms): 125 to 130 s each on 16 vCPUs (AMD EPYC).", "optB88-vdW single point on a slab, with a search for lower electronic states, 2 runs (64 to 67 atoms): 32 to 61 s each on 16 vCPUs (AMD EPYC).", "RPBE single point on a slab, with a search for lower electronic states, 2 runs (64 to 67 atoms): 24 to 45 s each on 16 vCPUs (AMD EPYC).", "rev-vdW-DF2 force constants of an adsorbate by finite differences in the DFT code (67 atoms): 283 s on 16 vCPUs (AMD EPYC)."]}